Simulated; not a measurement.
{"formula": "MnPt5Au2", "space_group": "I4/mmm", "property": "magnetic moments under pressure", "method": {"name": "r²SCAN, from cells of slightly less and more volume with the shape and atoms relaxed, at 0 K", "program": "dft", "known_error": "In our tests of r²SCAN on three strongly magnetic metals, the net moment's fall with pressure was within 12% of the measured one in two of them, but three times too small in YFe₂, and in 29 crystals whose d ln m/d ln V was 1 or more, another meta-GGA found no magnetic order in half, and typically differed by a factor of two in the rest."}, "notes": ["The values leave out spin–orbit coupling.", "The remaining notes are on the crystal's structure and ground state.", "r²SCAN can give a metal moments that are too large, or that the real one lacks, and can choose the wrong order."], "caution": "The crystal's structure or ground state is in some doubt; see the notes after the results.", "structure": {"cell": {"a": 3.965, "c": 15.98}, "sites": [["Mn", "2a", 0, 0, 0], ["Pt", "2b", 0, 0, 0.5], ["Pt", "8g", 0, 0.5, 0.1184], ["Au", "4e", 0, 0, 0.2522]], "relaxed_in": "r²SCAN", "starting_structure": "a calculated one from the Alexandria database"}, "values": {"log_moment_slope_with_log_volume": 0.42, "hydrostatic_bulk_modulus_GPa": 211}, "ground_state": {"method": "r²SCAN", "program": "dft", "energy_above_hull_meV_per_atom": 40, "magnetic_order": "ferromagnetic", "kind_of_order_is_decided_in_this_method": false}, "notes_on_the_results": {"notes": ["With 2% less and more volume (steps of 0.02 in ln V), and the shape and atoms relaxed, in the same magnetic order, the pressure changes by +4.47 and −3.99 GPa, which is a bulk modulus of 211 GPa. Each 1% of volume changes a by 0.31% and c by 0.38%.", "The integral of the spin density's size, which is 0.75 μB per atom, changes by −0.88% when squeezed and by +0.81% when stretched, so d ln m/d ln V is 0.42. The net moment changes by −0.052 and +0.048 μB per formula unit.", "The remaining notes are on the crystal's structure and ground state.", "The magnetic order is undecided, since the lowest states are too close to rank with confidence."]}, "run_times": {"this_property": ["r²SCAN relaxation in a fixed cell, 7 runs (8 atoms, 800 k-points, spin-polarised): from 13 s to 38 s (both of those: 3 steps) on 16 vCPUs, summing to 2.5 min."]}}